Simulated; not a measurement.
{"formula": "GdTi0.25Sc0.75O3", "space_group": "Pnma", "property": "random alloy", "of": {"alloy": "GdTi1-xScxO3", "x": 0.75}, "method": {"name": "r²SCAN+U (U = 1.4 eV on Ti) on a special quasirandom cell of 80 atoms, at 0 K and without the entropy of mixing; the gap is HSE06's without spin–orbit coupling, from that cell's highest filled level to its lowest empty one", "program": "The DFT code, and icet 4.0 for the arrangement", "known_error": "In our tests on seven magnetic oxides of Ti or V, HSE06's gap was 0.9 to 2.2 eV wider than the measured one."}, "notes": ["The gap is that of one small arrangement, whose outermost levels may lie on a few atoms, so it can differ in a larger cell.", "In our tests two codes' mixing energies differed by up to 1.3 meV per atom, which here would be 0.03 eV in the interaction parameter.", "r²SCAN+U can choose the wrong magnetic order for an end member, or give one to a crystal that really has none.", "The cell holds only 4 Ti atoms, so it is a rough stand-in for a random alloy.", "The distances are means over each shared site's 6 nearest atoms."], "values": {"band_gap_eV": 2.52, "mixing_energy_meV_per_atom": 3.3, "interaction_parameter_eV_per_shared_site": 0.089, "formation_energy_eV_per_atom": -3.801, "net_spin_moment_μB_per_atom": 1.35, "mean_sizes_of_spin_moments_in_atomic_spheres_μB": {"Gd": 6.84, "Ti": 0.66}, "density_g_per_cm3": 6.75, "volume_Å3_per_atom": 12.35, "volume_above_vegards_law_percent": 0.0, "mean_nearest_neighbour_distances_Å": {"Ti–O": 2.06, "Sc–O": 2.1}}, "structure": {"cell": {"a": 5.744, "b": 7.87, "c": 5.463}, "sites": [["Gd", "4c", 0.0641, 0.25, 0.4814], [{"Ti": 0.25, "Sc": 0.75}, "4a", 0, 0, 0], ["O", "4c", 0.454, 0.25, 0.6204], ["O", "8d", 0.1945, 0.5617, 0.6934]], "relaxed_in": "r²SCAN+U", "starting_structure": "one between the relaxed GdTiO3 and GdScO3, both begun in the structure of GdTiO3, which is a calculated one from the Materials Project"}, "ground_state": {"method": "r²SCAN+U", "program": "dft", "energy_above_hull_meV_per_atom": 3}, "notes_on_the_results": {"notes": ["The cell's spins were started in the ferrimagnetic order that was found for GdTiO3, with its ions' orbitals filled as in the end members. Another cell, which was started in GdScO3's order, gave a mixing energy of 4.2 meV per atom, at x = 0.75. No other start was tried, so a lower state may exist, and a real alloy's spins may be disordered. The mixing energy is taken from each end member's own lowest state, which for GdScO3 is antiferromagnetic.", "Of its spins, 4 of the 4 on Ti ended against the net moment, and none had turned over.", "The structure is the supercell's average, in GdTiO3's symmetry, and the atoms lie up to 0.09 Å from its sites. A learned potential took the relaxation's first steps, and DFT finished it.", "The formation energy is relative to ferromagnetic hcp Gd, hcp Sc (ferromagnetic in r²SCAN, unlike the real metal; the moments lower that metal by about 40 meV per Sc atom), Ti's fitted energy and O₂'s fitted energy."]}, "run_times": {"this_property": ["r²SCAN+U single point, 27 runs (20 atoms, spin-polarised): from 12 s (24 k-points, light settings) to 42 s (180 k-points) on 4 vCPUs, summing to 11 min.", "r²SCAN+U single point, 18 runs (spin-polarised): from 9 s to 32 s (both of those: 20 atoms, 36 k-points, light settings) on 16 vCPUs, summing to 5.0 min.", "r²SCAN+U search for the lowest filling of the orbitals, 2 runs (20 atoms, 18 k-points, spin-polarised, light settings): 18 s to 3.8 min each on 4 vCPUs.", "r²SCAN+U relaxation, 2 runs (20 atoms, spin-polarised): 14 s (36 k-points, 6 steps) and 60 s (90 k-points, 8 steps) on 16 vCPUs.", "r²SCAN+U single point with band energies, 3 runs (20 atoms, 180 k-points, spin-polarised): from 13 s (bands at 10 k-points) to 26 s (bands at 73 k-points) on 16 vCPUs (AMD EPYC), summing to 56 s.", "The learned potential PET-OMat, first guess at the structure, which DFT may not use (20 atoms): 9 s on 4 vCPUs (AMD EPYC).", "r²SCAN single point, 11 runs (20 atoms, spin-polarised): from 20 s (36 k-points) to 31 s (36 k-points, light settings) on 4 vCPUs, summing to 4.8 min.", "r²SCAN single point, 12 runs (spin-polarised): from 14 s (40 atoms, 24 k-points, light settings) to 38 s (20 atoms, 150 k-points) on 16 vCPUs (Intel Xeon), summing to 4.7 min.", "r²SCAN relaxation (20 atoms, 36 k-points, spin-polarised, 6 steps): 20 s on 16 vCPUs (Intel Xeon).", "r²SCAN single point with band energies, 2 runs (20 atoms, 150 k-points, spin-polarised): 31 s (bands at 4 k-points) and 35 s (bands at 70 k-points) on 16 vCPUs (Intel Xeon).", "The learned potential PET-OMat, relaxations of the shaken end members, with the choice of their supercell (80 atoms): 32 s on 4 vCPUs (AMD EPYC).", "icet and the learned potential PET-OMat, search for a special quasirandom structure, and its relaxation to start DFT from (80 atoms): 36 s on 4 vCPUs (AMD EPYC).", "r²SCAN+U relaxation, 2 runs (80 atoms, 12 k-points, spin-polarised, 5 steps): 2.2 to 6.9 min each on 16 vCPUs.", "r²SCAN+U single point, 2 runs (80 atoms, 48 k-points, spin-polarised): 6.7 to 11 min each on 16 vCPUs (Intel Xeon).", "r²SCAN+U single point with band energies, 2 runs (80 atoms, 48 k-points, spin-polarised): 7.0 min (bands at 36 k-points) and 28 min (bands at 74 k-points) on 16 vCPUs.", "HSE06 single point with band energies (80 atoms, 8 k-points, bands at 1 k-point, spin-polarised): 4.8 min on 32 vCPUs (Intel Xeon).", "Together these used 24 vCPU-hours.", "Its runs, timed or not, include those on its pure end members."]}}